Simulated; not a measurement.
{"formula": "Ba4PdTeI2", "space_group": "P2/m", "property": "plasma frequency and Fermi velocity", "method": {"name": "r²SCAN+rVV10", "program": "The DFT code and BoltzTraP2 26.3.1", "known_error": "In our tests on 28 metals, its plasma frequencies missed the measured ones by 13% in the median and were mostly too high, most of all in the magnets Fe and FeSn, at 1.7 and 2.6 times the measured."}, "notes": ["BoltzTraP2 interpolated the bands from 451 irreducible k-points. The sums over the Fermi surface are at 300 K, without spin–orbit coupling. The plasma frequency is Drude's, unscreened. All electrons are taken to have one mean free path λ, which isn't calculated. Correlations that make electrons heavier are left out.", "These are the figures of the magnetic order that is given, and can change much with that order."], "caution": "The crystal's structure or ground state is in some doubt; see the notes after the results.", "structure": {"cell": {"a": 8.557, "b": 4.707, "c": 8.711, "beta": 107.54}, "sites": [["Ba", "2m", 0.2413, 0, 0.7773], ["Ba", "2n", 0.215, 0.5, 0.2079], ["Pd", "1a", 0, 0, 0], ["Te", "1e", 0.5, 0.5, 0], ["I", "1f", 0, 0.5, 0.5], ["I", "1g", 0.5, 0, 0.5]], "relaxed_in": "r²SCAN+rVV10", "starting_structure": "a calculated one from the Alexandria database"}, "values": {"plasma_frequency_eV": 1.44, "rms_fermi_velocity_1e5_m_per_s": 2.64, "resistivity_times_mean_free_path_1e-16_ohm_m2": 67.2, "lowest_plasma_frequency_eV": 0.89, "highest_plasma_frequency_eV": 2.04, "resistivity_times_mean_free_path_along_best_axis_1e-16_ohm_m2": 35.7, "resistivity_times_mean_free_path_along_worst_axis_1e-16_ohm_m2": 152, "spin_polarisation_of_current_percent": 27}, "ground_state": {"method": "r²SCAN+rVV10", "program": "dft", "energy_above_hull_meV_per_atom": 38, "magnetic_order": "ferromagnetic", "kind_of_order_is_decided_in_this_method": false}, "notes_on_the_results": {"notes": ["The plasma frequency is 2.04 eV along b, 1.14 along [101] and 0.89 along [10−1], with a root mean square of 1.44.", "The resistivity times λ is 35.7 × 10⁻¹⁶ Ω m² along b, 99.1 at 2° from [101] and 152 at 3° from [10−1], with a harmonic mean of 67.2.", "The mean plasma frequency is 1.15 eV for the majority spin and 0.87 eV for the minority spin, which add in squares. In these sums the two spins have 0.36 and 0.12 states per eV and atom, with root-mean-square velocities of 2.43 and 3.20 × 10⁵ m/s. With one relaxation time, the current's spin polarisation is 27%, in favour of the majority spin.", "The remaining notes are on the crystal's structure and ground state.", "The magnetic order is undecided, since a rougher run with opposed spins, which are slight within the atomic spheres, ended near or below parallel spins and wasn't followed up. DFT often gives a metal weak moments that the real one lacks, so this one's may not be real."]}, "run_times": {"this_property": ["r²SCAN+rVV10 single point with band energies, 5 runs (8 atoms, 294 k-points, spin-polarised): from 15 s (bands at 72 k-points) to 95 s (bands at 320 k-points) on 16 vCPUs, summing to 4.2 min.", "BoltzTraP2, band interpolation and Boltzmann transport, 3 runs (8 atoms, 7 bands): from 2 s (72 irreducible k-points) to 4 s (180 irreducible k-points) on 4 vCPUs (Intel Xeon), summing to 9 s.", "Together these used 68 vCPU-minutes."]}}